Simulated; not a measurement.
{"formula": "Rb2BaCeS4", "space_group": "Imma", "property": "electric field gradients and quadrupole couplings", "method": {"name": "r²SCAN+rVV10", "program": "dft", "known_error": "In our tests on 74 crystals, 83 quadrupole couplings of various elements lay typically 10% from the measured ones, and within 25% four times in five, though small ones can be far off."}, "notes": ["The gradients are for atoms at rest. Vzz is the tensor's principal value of largest size. A coupling is the size of eQVzz/h, for the isotope's tabulated quadrupole moment Q (Stone, IAEA, INDC(NDS)-0833, 2021). A site's number counts its element's sites in the structure's order.", "Spin–orbit coupling is left out, which can move the gradients at and beside Ce. In our tests it moved some heavy elements' by next to nothing, and Bi's in Bi₂Se₃ by over half.", "The remaining notes are on the crystal's structure and ground state.", "r²SCAN leaves the 4f electron of trivalent Ce at the Fermi level, which can make an insulator a metal. A partly filled 4f shell has several states in r²SCAN, and a calculation can end in one that is up to 0.1 eV per atom above the lowest."], "caution": "Some of these results are doubtful; see the notes after them.", "structure": {"cell": {"a": 8.61, "b": 9.129, "c": 12.58}, "sites": [["Rb", "4a", 0, 0, 0], ["Rb", "4c", 0.25, 0.25, 0.25], ["Ba", "4b", 0, 0, 0.5], ["Ce", "4d", 0.25, 0.25, 0.75], ["S", "8h", 0, 0.0487, 0.746], ["S", "8i", 0.2394, 0.25, 0.5355]], "relaxed_in": "r²SCAN+rVV10", "starting_structure": "a calculated one from the Alexandria database"}, "values": {"sites": {"Rb1": {"Vzz_1e21_V_per_m2": -4.93, "asymmetry": 0.72, "Vzz_axis": "at 40° to its shortest bond (to S)", "isotope": "87Rb", "quadrupole_coupling_size_MHz": 15.9, "highest_NQR_line_MHz": 8.61}, "Rb2": {"Vzz_1e21_V_per_m2": -3.22, "asymmetry": 0.48, "Vzz_axis": "along b", "isotope": "87Rb", "quadrupole_coupling_size_MHz": 10.4, "highest_NQR_line_MHz": 5.4}, "Ba": {"Vzz_1e21_V_per_m2": -12.1, "asymmetry": 0.56, "isotope": "137Ba", "quadrupole_coupling_size_MHz": 69.2, "highest_NQR_line_MHz": 36.4}, "Ce": {"Vzz_1e21_V_per_m2": 11.2, "asymmetry": 0.95}, "S1": {"Vzz_1e21_V_per_m2": -3.1, "asymmetry": 0.05, "isotope": "33S", "quadrupole_coupling_size_MHz": 5.2, "highest_NQR_line_MHz": 2.6}, "S2": {"Vzz_1e21_V_per_m2": 2.2, "asymmetry": 0.74, "isotope": "33S", "quadrupole_coupling_size_MHz": 3.69, "highest_NQR_line_MHz": 2.01}}}, "ground_state": {"method": "r²SCAN+rVV10", "program": "dft", "energy_above_hull_meV_per_atom": 25, "magnetic_order": "none"}, "notes_on_the_results": {"notes": ["Where the asymmetry is near 1, Vzz's sign and axis say little.", "The remaining notes are on the crystal's structure and ground state.", "At its size, the gap in r²SCAN+rVV10 is typically 20 to 40% too narrow, by our tests, and can be under half the real one.", "Its Ce comes out tetravalent, with no moment, which is doubtful in a compound without N, O, F or Cl: in our tests Ce was trivalent in all 30 such compounds that had a gap and a measured structure, though most of their formulas ask for that. So the real crystal, if it exists, may have moments on Ce, and then a narrower gap or none, whatever the method's usual error."]}, "run_times": {"this_property": ["r²SCAN+rVV10 single point with electric field gradients (16 atoms, 72 k-points): 3.0 min on 4 vCPUs (Intel Xeon)."]}}